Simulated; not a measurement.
{"formula": "BaSrZn2O2Se2", "space_group": "P3m1", "property": "spontaneous polarisation and its reversal", "method": {"name": "r²SCAN, with a search for a non-polar structure from which the Berry phase could be followed, at 0 K", "program": "The DFT code, with our own scripts for that search", "known_error": "The error of these figures isn't known, since our tests against measurement counted no such run."}, "notes": ["References were sought only in the crystal's primitive cell. An antipolar order that needs a larger cell wasn't tried, and could lie far lower, even below the crystal.", "The search can miss a real ferroelectric, as in our tests it did NaNO₂, which reverses by turning its groups.", "The remaining notes are on the crystal's structure and ground state.", "The gap in r²SCAN is typically 20 to 30% too narrow, by our tests."], "caution": "Some of these results are doubtful; see the notes after them.", "structure": {"cell": {"a": 4.091, "c": 12.048}, "sites": [["Ba", "1a", 0, 0, 0], ["Sr", "1b", "1/3", "2/3", 0.4996], ["Zn", "1c", "2/3", "1/3", 0.2891], ["Zn", "1c", "2/3", "1/3", 0.7716], ["O", "1c", "2/3", "1/3", 0.4456], ["O", "1c", "2/3", "1/3", 0.9285], ["Se", "1a", 0, 0, 0.6974], ["Se", "1b", "1/3", "2/3", 0.2145]], "relaxed_in": "r²SCAN", "starting_structure": "a calculated one from the Open Quantum Materials Database"}, "values": {"spontaneous_polarisation_μC_per_cm2": null, "switching_barrier_upper_bound_meV_per_atom": null, "polar_well_depth_upper_bound_meV_per_atom": null, "ideal_switching_field_upper_bound_MV_per_cm": null}, "ground_state": {"method": "r²SCAN", "program": "dft", "energy_above_hull_meV_per_atom": 24, "magnetic_order": "none"}, "notes_on_the_results": {"notes": ["This run failed a check, so its figures are only in these notes, as calculated, and aren't given as values. The non-polar structure that was found is so distant that, without a firm path to it, it says little of the polar well.", "No polarisation or barrier is given. The reference is a non-polar structure halfway to the reversed crystal, but it has no gap, or one under 0.15 eV, in r²SCAN (whose gaps are usually too narrow). Each atom is taken straight to a nearby place of its kind in the reversed copy, so routes on which a group turns far, and most on which layers slide, aren't tried.", "Relaxed with its symmetry held, the reference has space group P-1, and came out 540 meV per atom above the crystal.", "With its own axes and origin, it has a = 3.937 Å, b = 4.565 Å, c = 11.704 Å, alpha = 88.85°, beta = 80.35° and gamma = 65.47°, with Ba at 1a (0, 0, 0), Sr at 1b (0, 0, 0.5), Zn at 2i (0.3508, 0.5239, 0.6824), O at 1c (0, 0.5, 0), O at 1h (0.5, 0.5, 0.5) and Se at 2i (0.3648, 0.1018, 0.2643).", "The reference lies so high that it says little of how firmly the crystal is polar, and no depth is given for the polar well.", "The search found only far references, which take a large shear, or a shift of over 1.2 Å for some atom or 0.56 Å as a root mean square. A real crystal may well not switch by so long a route."]}, "run_times": {"this_property": ["r²SCAN relaxation, 3 runs (8 atoms): from 20 s (60 k-points, 10 steps) to 46 s (484 k-points, 6 steps) on 16 vCPUs (Intel Xeon), summing to 91 s.", "r²SCAN single point (8 atoms, 484 k-points): 22 s on 16 vCPUs (Intel Xeon).", "Together these used 30 vCPU-minutes."]}}